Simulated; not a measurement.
{"material": "amorphous As₁₅Te₃₃S₂₆Se₂₆", "family": "infrared chalcogenide glasses", "design": {"base": "Te", "second": "Se", "second_percent": 26, "third": "As", "third_percent": 15, "fourth": "S", "fourth_percent": 26}, "nominal_atomic_percent": {"As": 15.0, "S": 26.0, "Se": 26.0, "Te": 33.0}, "method": "One cell of this glass. A learned potential (a NEP) made a melt of about 99 atoms at 1400 K. The DFT code then cooled it on r²SCAN+rVV10's own forces, from 1200 to 300 K at 14 K/ps under 0.3 GPa, at Γ, with large-core PAW datasets, a cutoff of 300 eV, a smearing of 0.15 eV, steps of 7 fs and a loose convergence of the electrons. It then relaxed the atoms and the volume at 0 K, with its usual datasets. One cell's values scatter about the glass's. The load was chosen to bring six trial glasses near their measured densities when a learned potential cooled them. So fast a quench leaves more disorder than a real glass has, and the composition may really crystallise or unmix. The DFT code calculated the cells in r²SCAN+rVV10 at Γ, without spin. A cell counts as relaxed if no force is over 0.15 eV/Å. A learned potential proposes how the ions follow a strain or a field, and directions in which it slides are pinned. That can leave one cell's modulus a fifth too high. The moduli are Voigt's averages, an upper bound. Neighbours are counted within 0.4 Å of the sum of their covalent radii but not across four-membered rings, and their means are over the atoms. The mean bond length averages each kind of bond's median. The formation energy is from the elements' crystals, in the same build and at the same cutoff but on their own k-meshes, with no correction. The electrons' responses are plain r²SCAN's. ε∞ and the Born charges are by perturbation theory, on a shifted 2×2×2 mesh. The spectrum is the DFT code's, of independent electrons on a 2×2×2 mesh, with the empty bands raised by HSE06's shift. Tauc's line is fitted where α is 100,000 to 400,000 per cm. The index is at 1550 nm, from that spectrum alone. The index leaves out the defects' absorption, below the Tauc gap or under 0.25 eV in r²SCAN. From that cut up to the foot of the range of Tauc's fit, or to 0.2 eV above the cut if that is higher, ε₂ is capped by a curve of Tauc's form, (1 − cut/E)², which is scaled to meet the spectrum there, so that ε₂ falls to zero with no step. That shape is a choice. The cut, and the share of ε₂ that the cap keeps, are the whole glass's. A nearly gapless cell's index can be a fifth from the others'. In plain r²SCAN this cell's gap is 0.75 eV at Γ, but 0.64 eV on the spectrum's mesh, so a gap at Γ overstates its band gap.", "check_against_measurements": "None of these values has been checked against measurements.", "atoms_in_the_cell": {"As": 16, "S": 26, "Se": 26, "Te": 33}, "density_g_per_cm3": 4.367, "youngs_modulus_gpa": null, "mean_coordination": 2.238, "mean_bond_length_angstrom": 2.461, "formation_energy_ev_per_atom": 0.051, "static_dielectric_constant": 11.87, "refractive_index": 3.092, "tauc_gap_ev": 1.168, "bulk_modulus_gpa": null, "shear_modulus_gpa": null, "electronic_dielectric_constant": 9.675, "hse06_gap_between_levels_at_gamma_ev": 1.16, "failures": [], "structure_relaxed_by_dft": {"cubic_cell_side_angstrom": 14.666, "positions_angstrom": {"As": [[9.16, 14.136, 10.833], [2.681, 2.15, 8.5], [4.941, 4.606, 4.773], [4.532, 4.777, 9.895], [13.888, 8.91, 9.192], [11.374, 4.754, 9.356], [10.267, 11.154, 9.074], [13.462, 11.725, 7.29], [8.082, 4.391, 3.304], [14.528, 2.127, 6.05], [1.774, 8.941, 11.597], [3.497, 0.353, 10.113], [10.638, 6.487, 12.525], [7.611, 12.537, 13.658], [4.952, 12.085, 9.067], [11.015, 5.171, 1.202]], "S": [[5.07, 7.047, 10.215], [0.457, 7.5, 10.424], [7.52, 0.961, 9.998], [9.78, 4.913, 13.909], [2.942, 13.114, 9.019], [1.086, 4.042, 6.001], [9.29, 13.181, 8.772], [6.684, 5.947, 4.267], [0.348, 7.557, 5.109], [0.718, 11.712, 6.188], [13.267, 2.825, 0.212], [11.39, 6.865, 8.234], [12.441, 1.444, 1.402], [12.045, 7.18, 0.837], [8.634, 0.904, 5.731], [13.275, 3.836, 8.611], [3.782, 5.326, 1.805], [3.5, 3.881, 11.748], [0.048, 1.344, 3.877], [2.155, 10.46, 3.364], [13.769, 7.992, 3.572], [12.247, 5.339, 11.356], [0.05, 9.915, 12.727], [11.721, 8.262, 9.683], [2.61, 5.345, 8.756], [2.328, 6.355, 2.775]], "Se": [[5.507, 13.214, 12.632], [7.959, 9.368, 1.405], [11.969, 10.183, 1.603], [9.123, 0.372, 1.054], [3.569, 1.687, 2.399], [10.353, 4.171, 6.09], [8.236, 2.984, 9.715], [1.588, 0.301, 11.636], [7.366, 10.131, 5.261], [8.146, 10.59, 12.345], [12.657, 13.975, 6.867], [9.354, 6.288, 2.548], [13.133, 13.161, 13.907], [1.549, 0.652, 7.027], [2.026, 12.627, 0.2], [5.744, 4.203, 7.022], [5.361, 12.474, 3.656], [11.983, 10.365, 5.863], [4.324, 10.602, 7.224], [6.249, 13.363, 7.453], [4.976, 2.041, 7.496], [11.817, 14.168, 4.674], [9.556, 13.665, 4.94], [0.112, 13.799, 0.908], [11.274, 0.562, 10.637], [8.753, 1.391, 13.453]], "Te": [[14.111, 6.255, 14.593], [7.114, 4.227, 11.757], [8.408, 8.283, 6.743], [4.516, 13.835, 5.643], [2.511, 7.229, 13.496], [5.243, 7.161, 13.124], [9.179, 10.293, 3.459], [6.214, 11.055, 0.645], [5.279, 1.054, 13.163], [0.107, 4.256, 1.664], [8.436, 6.494, 10.985], [11.293, 12.498, 0.835], [14.116, 5.684, 6.819], [13.481, 10.426, 3.769], [2.959, 1.389, 14.503], [1.701, 10.248, 1.007], [3.416, 6.773, 5.056], [4.505, 10.049, 3.856], [10.573, 2.329, 2.752], [10.199, 1.904, 7.259], [6.662, 3.552, 1.211], [8.101, 9.616, 9.083], [1.942, 9.762, 7.429], [10.598, 11.041, 11.7], [1.989, 14.662, 3.45], [1.154, 4.33, 11.917], [14.024, 11.085, 10.727], [3.744, 7.347, 8.056], [5.587, 6.883, 1.263], [0.094, 2.114, 10.568], [6.845, 0.938, 2.106], [12.253, 4.061, 4.347], [10.821, 2.358, 12.481]]}}, "notes_on_the_results": {"why_null": "Values of youngs_modulus_gpa, bulk_modulus_gpa and shear_modulus_gpa that aren't known to be sound are left out."}, "run_times": ["melt and quench on a learned NEP in LAMMPS, and an anneal on PET-MAD-S 1.6, of which only 4 hot melts are used here, 6 runs (96 to 101 atoms): 973 to 1,135 s each on 4 vCPUs (AMD EPYC).", "r²SCAN+rVV10 dynamics in the DFT code, for one of a quench's four stages, 16 runs (96 to 101 atoms): 250 to 522 s each on one H100.", "r²SCAN+rVV10 relaxation, 4 runs (96 to 101 atoms): 172 to 400 s each on 8 vCPUs (AMD EPYC, Intel Xeon).", "r²SCAN optical spectrum and HSE06 levels in the DFT code, 4 runs (96 to 101 atoms): 115 to 241 s each on 16 vCPUs (AMD EPYC, Intel Xeon).", "r²SCAN+rVV10 elastic constants in the DFT code, with the ions' moves proposed by the learned potential PET-MAD-S 1.6, 4 runs (96 to 101 atoms): 256 to 616 s each on 16 vCPUs (AMD EPYC, Intel Xeon).", "r²SCAN response to a field in the DFT code, 4 runs (96 to 101 atoms): 19 to 26 s each on one H100.", "r²SCAN+rVV10 force constants in the DFT code, along moves proposed by the learned potential PET-MAD-S 1.6, 4 runs (96 to 101 atoms): 135 to 292 s each on 16 vCPUs (AMD EPYC, Intel Xeon)."]}